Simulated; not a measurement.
{"series": "on hydroxylated MgO(111), with 13.1 bridging OH per nm²: HfL₄ binds at O–H and loses L as HL", "what_changes": "the ligand L", "about": "These values are gathered from the members' own records, and the series may have further members that aren't given here. A pair of members is compared in the methods that have both. The methods disagree on it if two put it in opposite orders, each by more than any stated margin, and it's otherwise too close to tell if one is within that margin. Signs are counted likewise. A percentage is null where the mean size is within the margin. Agreement between methods doesn't show that they're right.", "quantities": [{"quantity": "the barrier from the lowest earlier minimum on the surface to the saddle, in eV", "methods_and_checks": ["Plane-wave PAW DFT on slabs in the DFT code, with no zero-point terms. A learned potential proposed the structures, r²SCAN+rVV10 converged them, and any other method is a single point on those. This sort of step missed our check against measurements. Against 4 measured apparent activation energies, of silanes with silica's OH and of water with Al–CH₃, with zero-point terms added, r²SCAN+rVV10 was off by 0.27 eV on average (31% of their mean size), and too low in 2. On the same structures the error was 0.26 eV (30%) in HSE06-D3(BJ), 0.28 eV (33%) in rev-vdW-DF2, 0.48 eV (56%) in RPBE. Of 5 differences over 0.3 eV between those cases, r²SCAN+rVV10 had the right sign in 3, and was off by 0.45 eV (55%) on average. One reference was measured in supercritical CO₂, and one is our slope through two measured rates. No barrier of a metal precursor, or on a nitride, was checked. As a rough test of energies, one molecule's ligand exchanges in r²SCAN+rVV10 released this share of a whole cycle's measured heat, which includes the film's condensation: 72% for Al₂O₃. RPBE has no dispersion term, so can put a state that dispersion binds, as it does a large adsorbed molecule, far too high. The methods' agreement is therefore also counted without it."], "members": [{"member": "Cl", "r²SCAN+rVV10": 0.49, "HSE06-D3(BJ)": 0.55, "rev-vdW-DF2": 0.43, "RPBE": 0.45, "ωB97M-V": 0.62}, {"member": "NMe₂", "note": "Its own record lists a doubt. On a finer k-mesh, r²SCAN+rVV10 gives 0.28 eV.", "r²SCAN+rVV10": 0.35, "HSE06-D3(BJ)": 0.35, "rev-vdW-DF2": 0.28, "RPBE": 0.42, "ωB97M-V": 0.44}], "agreement": {"margin": 0.03, "all methods but RPBE": {"on_each_member's_sign": {"agree": 2, "disagree": 0}, "on_each_pair's_order": {"agree": 1, "disagree": 0}}, "all methods": {"on_each_member's_sign": {"agree": 2, "disagree": 0}, "on_each_pair's_order": {"agree": 0, "disagree": 0, "too_close_to_tell": 1}}, "HSE06-D3(BJ) against r²SCAN+rVV10": {"on_each_member's_sign": {"agree": 2, "disagree": 0}, "on_each_pair's_order": {"agree": 1, "disagree": 0}, "mean_difference": 0.03, "mean_absolute_difference_as_percent_of_the_mean_size": 7.1, "mean_absolute_difference_in_changes_between_members_as_percent_of_their_mean_size": 42.9}, "rev-vdW-DF2 against r²SCAN+rVV10": {"on_each_member's_sign": {"agree": 2, "disagree": 0}, "on_each_pair's_order": {"agree": 1, "disagree": 0}, "mean_difference": -0.065, "mean_absolute_difference_as_percent_of_the_mean_size": 15.5, "mean_absolute_difference_in_changes_between_members_as_percent_of_their_mean_size": 7.1}, "ωB97M-V against r²SCAN+rVV10": {"on_each_member's_sign": {"agree": 2, "disagree": 0}, "on_each_pair's_order": {"agree": 1, "disagree": 0}, "mean_difference": 0.11, "mean_absolute_difference_as_percent_of_the_mean_size": 26.2, "mean_absolute_difference_in_changes_between_members_as_percent_of_their_mean_size": 28.6}, "RPBE against r²SCAN+rVV10": {"on_each_member's_sign": {"agree": 2, "disagree": 0}, "on_each_pair's_order": {"agree": 0, "disagree": 0, "too_close_to_tell": 1}, "mean_difference": 0.015, "mean_absolute_difference_as_percent_of_the_mean_size": 13.1, "mean_absolute_difference_in_changes_between_members_as_percent_of_their_mean_size": 78.6}}}, {"quantity": "the largest rise on the whole way from the reactants to the products, any desorption included, in eV", "methods_and_checks": ["Plane-wave PAW DFT on slabs in the DFT code, with no zero-point terms. A learned potential proposed the structures, r²SCAN+rVV10 converged them, and any other method is a single point on those. This sort of step missed our check against measurements. Against 4 measured apparent activation energies, of silanes with silica's OH and of water with Al–CH₃, with zero-point terms added, r²SCAN+rVV10 was off by 0.27 eV on average (31% of their mean size), and too low in 2. On the same structures the error was 0.26 eV (30%) in HSE06-D3(BJ), 0.28 eV (33%) in rev-vdW-DF2, 0.48 eV (56%) in RPBE. Of 5 differences over 0.3 eV between those cases, r²SCAN+rVV10 had the right sign in 3, and was off by 0.45 eV (55%) on average. One reference was measured in supercritical CO₂, and one is our slope through two measured rates. No barrier of a metal precursor, or on a nitride, was checked. As a rough test of energies, one molecule's ligand exchanges in r²SCAN+rVV10 released this share of a whole cycle's measured heat, which includes the film's condensation: 72% for Al₂O₃. RPBE has no dispersion term, so can put a state that dispersion binds, as it does a large adsorbed molecule, far too high. The methods' agreement is therefore also counted without it."], "members": [{"member": "Cl", "r²SCAN+rVV10": 0.49, "HSE06-D3(BJ)": 0.55, "rev-vdW-DF2": 0.43, "RPBE": 0.45, "ωB97M-V": 0.62}, {"member": "NMe₂", "note": "Its own record lists a doubt. On a finer k-mesh, r²SCAN+rVV10 gives 0.28 eV.", "r²SCAN+rVV10": 0.35, "HSE06-D3(BJ)": 0.35, "rev-vdW-DF2": 0.28, "RPBE": 1.91, "ωB97M-V": 0.44}], "agreement": {"margin": 0.03, "all methods but RPBE": {"on_each_member's_sign": {"agree": 2, "disagree": 0}, "on_each_pair's_order": {"agree": 1, "disagree": 0}}, "all methods": {"on_each_member's_sign": {"agree": 2, "disagree": 0}, "on_each_pair's_order": {"agree": 0, "disagree": 1}}, "HSE06-D3(BJ) against r²SCAN+rVV10": {"on_each_member's_sign": {"agree": 2, "disagree": 0}, "on_each_pair's_order": {"agree": 1, "disagree": 0}, "mean_difference": 0.03, "mean_absolute_difference_as_percent_of_the_mean_size": 7.1, "mean_absolute_difference_in_changes_between_members_as_percent_of_their_mean_size": 42.9}, "rev-vdW-DF2 against r²SCAN+rVV10": {"on_each_member's_sign": {"agree": 2, "disagree": 0}, "on_each_pair's_order": {"agree": 1, "disagree": 0}, "mean_difference": -0.065, "mean_absolute_difference_as_percent_of_the_mean_size": 15.5, "mean_absolute_difference_in_changes_between_members_as_percent_of_their_mean_size": 7.1}, "ωB97M-V against r²SCAN+rVV10": {"on_each_member's_sign": {"agree": 2, "disagree": 0}, "on_each_pair's_order": {"agree": 1, "disagree": 0}, "mean_difference": 0.11, "mean_absolute_difference_as_percent_of_the_mean_size": 26.2, "mean_absolute_difference_in_changes_between_members_as_percent_of_their_mean_size": 28.6}, "RPBE against r²SCAN+rVV10": {"on_each_member's_sign": {"agree": 2, "disagree": 0}, "on_each_pair's_order": {"agree": 0, "disagree": 1}, "mean_difference": 0.76, "mean_absolute_difference_as_percent_of_the_mean_size": 190.5, "mean_absolute_difference_in_changes_between_members_as_percent_of_their_mean_size": 1142.9}}}, {"quantity": "the saddle's energy from the gas, in eV", "methods_and_checks": ["Plane-wave PAW DFT on slabs in the DFT code, with no zero-point terms. A learned potential proposed the structures, r²SCAN+rVV10 converged them, and any other method is a single point on those. This sort of step missed our check against measurements. Against 4 measured apparent activation energies, of silanes with silica's OH and of water with Al–CH₃, with zero-point terms added, r²SCAN+rVV10 was off by 0.27 eV on average (31% of their mean size), and too low in 2. On the same structures the error was 0.26 eV (30%) in HSE06-D3(BJ), 0.28 eV (33%) in rev-vdW-DF2, 0.48 eV (56%) in RPBE. Of 5 differences over 0.3 eV between those cases, r²SCAN+rVV10 had the right sign in 3, and was off by 0.45 eV (55%) on average. One reference was measured in supercritical CO₂, and one is our slope through two measured rates. No barrier of a metal precursor, or on a nitride, was checked. As a rough test of energies, one molecule's ligand exchanges in r²SCAN+rVV10 released this share of a whole cycle's measured heat, which includes the film's condensation: 72% for Al₂O₃. RPBE has no dispersion term, so can put a state that dispersion binds, as it does a large adsorbed molecule, far too high. The methods' agreement is therefore also counted without it."], "members": [{"member": "Cl", "r²SCAN+rVV10": -2.03, "HSE06-D3(BJ)": -2.41, "rev-vdW-DF2": -1.81, "RPBE": -0.21, "ωB97M-V": -2.03}, {"member": "NMe₂", "note": "Its own record lists a doubt.", "r²SCAN+rVV10": -0.72, "HSE06-D3(BJ)": -0.98, "rev-vdW-DF2": -0.55, "RPBE": 1.91, "ωB97M-V": -0.67}], "agreement": {"margin": 0.03, "all methods but RPBE": {"on_each_member's_sign": {"agree": 2, "disagree": 0}, "on_each_pair's_order": {"agree": 1, "disagree": 0}}, "all methods": {"on_each_member's_sign": {"agree": 1, "disagree": 1}, "on_each_pair's_order": {"agree": 1, "disagree": 0}}, "HSE06-D3(BJ) against r²SCAN+rVV10": {"on_each_member's_sign": {"agree": 2, "disagree": 0}, "on_each_pair's_order": {"agree": 1, "disagree": 0}, "mean_difference": -0.32, "mean_absolute_difference_as_percent_of_the_mean_size": 23.3, "mean_absolute_difference_in_changes_between_members_as_percent_of_their_mean_size": 9.2}, "rev-vdW-DF2 against r²SCAN+rVV10": {"on_each_member's_sign": {"agree": 2, "disagree": 0}, "on_each_pair's_order": {"agree": 1, "disagree": 0}, "mean_difference": 0.195, "mean_absolute_difference_as_percent_of_the_mean_size": 14.2, "mean_absolute_difference_in_changes_between_members_as_percent_of_their_mean_size": 3.8}, "ωB97M-V against r²SCAN+rVV10": {"on_each_member's_sign": {"agree": 2, "disagree": 0}, "on_each_pair's_order": {"agree": 1, "disagree": 0}, "mean_difference": 0.025, "mean_absolute_difference_as_percent_of_the_mean_size": 1.8, "mean_absolute_difference_in_changes_between_members_as_percent_of_their_mean_size": 3.8}, "RPBE against r²SCAN+rVV10": {"on_each_member's_sign": {"agree": 1, "disagree": 1}, "on_each_pair's_order": {"agree": 1, "disagree": 0}, "mean_difference": 2.22, "mean_absolute_difference_as_percent_of_the_mean_size": 161.8, "mean_absolute_difference_in_changes_between_members_as_percent_of_their_mean_size": 61.8}}}, {"quantity": "the adsorption energy, in eV", "methods_and_checks": ["Plane-wave PAW DFT on slabs in the DFT code, with no zero-point terms. A learned potential proposed the structures, r²SCAN+rVV10 converged them, and any other method is a single point on those. This sort of step missed our check against measurements. Against 4 measured apparent activation energies, of silanes with silica's OH and of water with Al–CH₃, with zero-point terms added, r²SCAN+rVV10 was off by 0.27 eV on average (31% of their mean size), and too low in 2. On the same structures the error was 0.26 eV (30%) in HSE06-D3(BJ), 0.28 eV (33%) in rev-vdW-DF2, 0.48 eV (56%) in RPBE. Of 5 differences over 0.3 eV between those cases, r²SCAN+rVV10 had the right sign in 3, and was off by 0.45 eV (55%) on average. One reference was measured in supercritical CO₂, and one is our slope through two measured rates. No barrier of a metal precursor, or on a nitride, was checked. As a rough test of energies, one molecule's ligand exchanges in r²SCAN+rVV10 released this share of a whole cycle's measured heat, which includes the film's condensation: 72% for Al₂O₃. RPBE has no dispersion term, so can put a state that dispersion binds, as it does a large adsorbed molecule, far too high. The methods' agreement is therefore also counted without it."], "members": [{"member": "Cl", "r²SCAN+rVV10": -2.52, "HSE06-D3(BJ)": -2.96, "rev-vdW-DF2": -2.24, "RPBE": -0.66, "ωB97M-V": -2.65}, {"member": "NMe₂", "note": "Its own record lists a doubt. On a finer k-mesh, r²SCAN+rVV10 gives -1.01 eV.", "r²SCAN+rVV10": -1.07, "HSE06-D3(BJ)": -1.33, "rev-vdW-DF2": -0.82, "RPBE": 1.48, "ωB97M-V": -1.11}], "agreement": {"margin": 0.03, "all methods but RPBE": {"on_each_member's_sign": {"agree": 2, "disagree": 0}, "on_each_pair's_order": {"agree": 1, "disagree": 0}}, "all methods": {"on_each_member's_sign": {"agree": 1, "disagree": 1}, "on_each_pair's_order": {"agree": 1, "disagree": 0}}, "HSE06-D3(BJ) against r²SCAN+rVV10": {"on_each_member's_sign": {"agree": 2, "disagree": 0}, "on_each_pair's_order": {"agree": 1, "disagree": 0}, "mean_difference": -0.35, "mean_absolute_difference_as_percent_of_the_mean_size": 19.5, "mean_absolute_difference_in_changes_between_members_as_percent_of_their_mean_size": 12.4}, "rev-vdW-DF2 against r²SCAN+rVV10": {"on_each_member's_sign": {"agree": 2, "disagree": 0}, "on_each_pair's_order": {"agree": 1, "disagree": 0}, "mean_difference": 0.265, "mean_absolute_difference_as_percent_of_the_mean_size": 14.8, "mean_absolute_difference_in_changes_between_members_as_percent_of_their_mean_size": 2.1}, "ωB97M-V against r²SCAN+rVV10": {"on_each_member's_sign": {"agree": 2, "disagree": 0}, "on_each_pair's_order": {"agree": 1, "disagree": 0}, "mean_difference": -0.085, "mean_absolute_difference_as_percent_of_the_mean_size": 4.7, "mean_absolute_difference_in_changes_between_members_as_percent_of_their_mean_size": 6.2}, "RPBE against r²SCAN+rVV10": {"on_each_member's_sign": {"agree": 1, "disagree": 1}, "on_each_pair's_order": {"agree": 1, "disagree": 0}, "mean_difference": 2.21, "mean_absolute_difference_as_percent_of_the_mean_size": 122.8, "mean_absolute_difference_in_changes_between_members_as_percent_of_their_mean_size": 47.6}}}, {"quantity": "the reaction energy, in eV", "methods_and_checks": ["Plane-wave PAW DFT on slabs in the DFT code, with no zero-point terms. A learned potential proposed the structures, r²SCAN+rVV10 converged them, and any other method is a single point on those. This sort of step missed our check against measurements. Against 4 measured apparent activation energies, of silanes with silica's OH and of water with Al–CH₃, with zero-point terms added, r²SCAN+rVV10 was off by 0.27 eV on average (31% of their mean size), and too low in 2. On the same structures the error was 0.26 eV (30%) in HSE06-D3(BJ), 0.28 eV (33%) in rev-vdW-DF2, 0.48 eV (56%) in RPBE. Of 5 differences over 0.3 eV between those cases, r²SCAN+rVV10 had the right sign in 3, and was off by 0.45 eV (55%) on average. One reference was measured in supercritical CO₂, and one is our slope through two measured rates. No barrier of a metal precursor, or on a nitride, was checked. As a rough test of energies, one molecule's ligand exchanges in r²SCAN+rVV10 released this share of a whole cycle's measured heat, which includes the film's condensation: 72% for Al₂O₃. RPBE has no dispersion term, so can put a state that dispersion binds, as it does a large adsorbed molecule, far too high. The methods' agreement is therefore also counted without it."], "members": [{"member": "Cl", "r²SCAN+rVV10": -2.04, "HSE06-D3(BJ)": -2.43, "rev-vdW-DF2": -1.87, "RPBE": -0.88, "ωB97M-V": -2.19}, {"member": "NMe₂", "note": "Its own record lists a doubt.", "r²SCAN+rVV10": -2.05, "HSE06-D3(BJ)": -2.36, "rev-vdW-DF2": -1.79, "RPBE": -0.12, "ωB97M-V": -2.21}], "agreement": {"margin": 0.03, "all methods but RPBE": {"on_each_member's_sign": {"agree": 2, "disagree": 0}, "on_each_pair's_order": {"agree": 0, "disagree": 0, "too_close_to_tell": 1}}, "all methods": {"on_each_member's_sign": {"agree": 2, "disagree": 0}, "on_each_pair's_order": {"agree": 0, "disagree": 0, "too_close_to_tell": 1}}, "HSE06-D3(BJ) against r²SCAN+rVV10": {"on_each_member's_sign": {"agree": 2, "disagree": 0}, "on_each_pair's_order": {"agree": 0, "disagree": 0, "too_close_to_tell": 1}, "mean_difference": -0.35, "mean_absolute_difference_as_percent_of_the_mean_size": 17.1, "mean_absolute_difference_in_changes_between_members_as_percent_of_their_mean_size": null}, "rev-vdW-DF2 against r²SCAN+rVV10": {"on_each_member's_sign": {"agree": 2, "disagree": 0}, "on_each_pair's_order": {"agree": 0, "disagree": 0, "too_close_to_tell": 1}, "mean_difference": 0.215, "mean_absolute_difference_as_percent_of_the_mean_size": 10.5, "mean_absolute_difference_in_changes_between_members_as_percent_of_their_mean_size": null}, "ωB97M-V against r²SCAN+rVV10": {"on_each_member's_sign": {"agree": 2, "disagree": 0}, "on_each_pair's_order": {"agree": 0, "disagree": 0, "too_close_to_tell": 1}, "mean_difference": -0.155, "mean_absolute_difference_as_percent_of_the_mean_size": 7.6, "mean_absolute_difference_in_changes_between_members_as_percent_of_their_mean_size": null}, "RPBE against r²SCAN+rVV10": {"on_each_member's_sign": {"agree": 2, "disagree": 0}, "on_each_pair's_order": {"agree": 0, "disagree": 0, "too_close_to_tell": 1}, "mean_difference": 1.54, "mean_absolute_difference_as_percent_of_the_mean_size": 75.6, "mean_absolute_difference_in_changes_between_members_as_percent_of_their_mean_size": null}}}]}